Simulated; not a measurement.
{"formula": "Ba3Sr2Au4", "space_group": "C2/m", "property": "orbital make-up of the electronic states", "method": {"name": "r²SCAN, with Löwdin's projections of the states", "program": "our DFT code", "known_error": "In our tests on 61 crystals, our DFT code and VASP agreed within 0.05 eV on a centre and 1 point on a share nine times in ten, but another choice of orbitals often changes a share by 10 to 60% of itself, and typically moves a centre by 0.1 eV, or by 0.3 for an early metal's d and 0.7 for a metal's p."}, "notes": ["Our DFT code projects the states on free atoms' orbitals, made orthogonal by Löwdin's method, and our own script averages over energy, so counts and shares are approximate.", "A shell's centre is the mean energy of the middle 80% of its filled states, over all its element's atoms, and its marks are the means around their 10% and 90% points. Its count includes its share of the bonds, so a formally empty shell has one too.", "Energies are from the Fermi level, and states are counted down to −12 eV, or −17 for Ba 5p. A shell may have gaps between its marks, so its centre is a mean and needn't be a level. Weight in a distant band can pull a mark far out, and the centre too.", "Densities of states are of both spins, and are converged to about 5%, except beside narrow peaks and in dips. Those at the Fermi level are averaged over about 0.1 eV, so beside a steep edge they take in its tail.", "The empty d shells of Ba and Sr are projected on for the shares, and not for the counts.", "The d shells of Ba and Sr are wide enough to take in part of the neighbours' states, so their weight at the Fermi level can be too high.", "These states are calculated without spin–orbit coupling, which would split Au 5d and Ba 5p."], "caution": "Some of these results are doubtful; see the notes after them.", "values": {"filled_shells": {"Ba 5p": {"electrons_per_atom": 6.0, "centre_eV": -14.29, "lower_mark_eV": -14.4, "upper_mark_eV": -14.1}, "Au 5d": {"electrons_per_atom": 9.9, "centre_eV": -4.77, "lower_mark_eV": -5.0, "upper_mark_eV": -4.6}}, "states_at_the_fermi_level_per_eV_per_atom": 0.64, "mean_states_per_eV_per_atom_in_ranges_from_the_fermi_level": {"−1.5 to 0 eV": 0.44, "−0.3 to 0 eV": 0.58, "0 to 0.3 eV": 0.65, "0 to 1.5 eV": 1.1}, "shares_at_the_fermi_level_percent": {"Ba 5d": 38, "Sr 4d": 19, "Au 5d": 1, "the rest": 41}, "states_at_the_fermi_level_per_eV_per_atom_of_its_element": {"Ba 5d": 0.73, "Sr 4d": 0.55, "Au 5d": 0.021}}, "structure": {"cell": {"a": 15.47, "b": 4.664, "c": 11.393, "beta": 121.04}, "sites": [["Ba", "2a", 0, 0, 0], ["Ba", "4i", 0.1959, 0, 0.7954], ["Sr", "4i", 0.3879, 0, 0.6074], ["Au", "4i", 0.206, 0, 0.307], ["Au", "4i", 0.4045, 0, 0.1074]], "relaxed_in": "r²SCAN", "starting_structure": "a calculated one from the Alexandria database"}, "ground_state": {"method": "r²SCAN", "program": "our DFT code", "energy_above_hull_meV_per_atom": 48, "magnetic_order": "none"}, "notes_on_the_results": {"notes": ["Within 1.5 eV of the Fermi level the density of states, per eV and atom and averaged over about 0.1 eV, is highest (1.65) at +1.05 eV. Within 1.5 eV of the Fermi level it is lowest (0.079) at the lower end of that range.", "The rest of the states lies in shells that aren't named, such as most elements' outer s, or in no orbital, as between the atoms. At the Fermi level it is so large that the named shells are a poor description. Most metals' empty p shells aren't projected on, so their neighbours' counts and shares take in part of that weight."]}, "run_times": {"this_property": ["Our DFT code, r²SCAN single point with density of states, 2 runs (9 atoms, 8×8×8 k-mesh, 15×15×15 k-mesh for the density of states): 2.0 to 2.6 min each on 16 vCPUs (AMD EPYC).", "Of these, the runs added for the analysis of the shells (methods run: r²SCAN) used 32 vCPU-minutes.", "Of these, the runs added for the analysis of the Fermi level (methods run: r²SCAN) used 41 vCPU-minutes.", "A calculation may also rest on runs that weren't added for it."]}}